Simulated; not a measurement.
{"formula": "BaAg2Ta2O7", "space_group": "I4/mmm", "property": "spin–orbit splittings at the band edges", "method": {"name": "r²SCAN with spin–orbit coupling", "program": "dft", "known_error": "In our tests on 11 semiconductors with no atom heavier than tellurium, r²SCAN's split-off energies were typically 5% under the measured ones (in Carrier and Wei, arXiv:cond-mat/0403409), while its gaps are usually too narrow, and its spin splittings have had only one test against measurement (Sakano et al., arXiv:1205.3005)."}, "notes": ["The bands, and so the gap, were made self-consistent with spin–orbit coupling, with no atom moved.", "The crystal has an inversion, which with time reversal keeps every level twofold, so no band's spins are split.", "Coordinates of k are in the reciprocal axes of the conventional cell.", "The remaining notes are on the crystal's structure and ground state.", "r²SCAN puts Cu's and Ag's filled d levels too high, so such a compound's gap is typically 0.8 to 1.5 eV too narrow, and can close."], "structure": {"cell": {"a": 3.998, "c": 21.282}, "sites": [["Ag", "4d", 0, 0.5, 0.25], ["Ba", "2a", 0, 0, 0], ["Ta", "4e", 0, 0, 0.3997], ["O", "2b", 0, 0, 0.5], ["O", "4e", 0, 0, 0.3109], ["O", "8g", 0, 0.5, 0.0928]], "relaxed_in": "r²SCAN", "starting_structure": "a calculated one from the Alexandria database"}, "values": {"r²SCAN_gap_without_the_coupling_eV": 1.57, "r²SCAN_gap_with_the_coupling_eV": 1.53, "valence_top_at": "near k = (0.29, 0, 1)", "conduction_bottom_at": "Γ", "valence_spin_splitting_meV": 0, "valence_spin_splitting_coefficient_α_eV_Å": 0, "conduction_spin_splitting_meV": 0, "conduction_spin_splitting_coefficient_α_eV_Å": 0}, "ground_state": {"method": "r²SCAN", "program": "dft", "energy_above_hull_meV_per_atom": 71, "magnetic_order": "none"}, "notes_on_the_results": {"notes": ["Without the coupling, neither edge is a threefold level that lies clear of the other bands, so no split-off energy is given."]}, "run_times": {"this_property": ["r²SCAN+SOC single point with band energies (12 atoms, 64 k-points, with a search for the band edges over many further k-points): 16 s on 16 vCPUs (AMD EPYC)."]}}